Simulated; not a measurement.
{"material": "K(110) on MgB₂(10−11) (aluminium diboride structure)", "family": "metal films on borides", "design": {"metal": "K(110)", "substrate": "MgB2(10-11)"}, "interface": "K(110) on MgB₂(10−11) (aluminium diboride structure)", "metal_structure": "bcc", "model": "A clean film on a clean face, at 0 K. It is strained to a common cell with at least six of its atoms to a layer, and never to a smaller one or a multiple of that, even where the two lattices match, so it usually meets the face at many different sites. The work of adhesion is the work to part them, or twice the metal's surface energy if that is less. The contact angle follows from it by the Young–Dupré equation.", "method": "r²SCAN+rVV10 with PAW at 450 eV, in the DFT code. The learned potential PET-MAD searched for the face's reconstruction and the film's placing, and DFT relaxed the lowest that it found, with the ceramic's lower half held and the film's outer layers rigid. There is no dipole correction. Each material's crystal and surface energy, and an insulator's band edges, were calculated once beforehand, and aren't among this design's timed runs.", "check_against_measurements": {"summary": "The work of adhesion was compared with published wetting, mostly read at second hand (Samsonov 1973, Passerone 2006 and 2007, and others). Nearly all is of liquid drops, whose works were divided by 0.78, the median ratio of the liquids' measured tensions to the calculated surface energies. On 18 pairs, changes were 1.21 J/m² off, against 1.36 for predicting none. All 18 were calculated to wet fully, though 13 were measured at over 90°, perhaps on oxidised faces. Each value is then twice the metal's surface energy, whatever the substrate. With one disputed pair, Cu on TiB₂, the method is no better than predicting no change. The height is unchecked. Those pairs are all on TiB₂, ZrB₂ and HfB₂, so the other borides are unchecked, as are films of Sb, Bi and compounds.", "properties": {"work of adhesion": {"bar": "missed, with an error in a change of 1.21 J/m² where at most 0.45 was allowed, and 55% of signs right where 80% were needed", "least_change_taken_as_resolved": "1.3 J/m²"}}}, "caution": "Some of these results are doubtful; see the notes after them.", "work_of_adhesion_J_per_m2": 0.26, "work_to_part_J_per_m2": 0.77, "work_to_part_before_sides_relax_J_per_m2": 0.84, "work_to_part_by_PET_MAD_J_per_m2": 0.8, "contact_angle_degrees": 0, "metal_surface_energy_J_per_m2": 0.13, "ceramic_surface_energy_mean_of_both_faces_J_per_m2": 2.13, "first_layer_above_highest_ceramic_atom_angstrom": 2.61, "first_layer_to_nearest_ceramic_atom": {"K–B": {"least_angstrom": 2.92, "mean_angstrom": 2.93}, "K–Mg": {"least_angstrom": 3.65, "mean_angstrom": 3.69}}, "in_the_top_angstrom_of_a_cell_of_the_bare_face": "2 B and 1 Mg", "area_angstrom2": 121.4, "film_principal_strains": [0.0157, 0.0022], "angle_as_laid_between_film_shortest_in_plane_bond_and_face_shortest_repeat_degrees": 39.3, "k_mesh": [6, 1, 1], "crystals": ["MgB₂ is indexed in P6/mmm, with a = 3.067 Å, c = 3.504 Å, as DFT relaxed it. It started from the Crystallography Open Database's entry 1000026, which PET-MAD relaxed first."], "structure_relaxed_by_PET_MAD": {"cell_angstrom": [[-3.646, 2.896, 0.0], [-16.386, -20.274, 0.0], [0.0, 0.0, 31.954]], "elements": ["B", "B", "B", "B", "B", "B", "B", "B", "B", "Mg", "Mg", "Mg", "Mg", "Mg", "Mg", "Mg", "Mg", "Mg", "B", "B", "B", "B", "B", "B", "B", "B", "B", "B", "B", "B", "B", "B", "B", "B", "B", "B", "Mg", "Mg", "Mg", "Mg", "Mg", "Mg", "Mg", "Mg", "Mg", "B", "B", "B", "B", "B", "B", "B", "B", "B", "B", "B", "B", "B", "B", "B", "B", "B", "B", "Mg", "Mg", "Mg", "Mg", "Mg", "Mg", "Mg", "Mg", "Mg", "B", "B", "B", "B", "B", "B", "B", "B", "B", "B", "B", "B", "B", "B", "B", "B", "B", "B", "Mg", "Mg", "Mg", "Mg", "Mg", "Mg", "Mg", "Mg", "Mg", "B", "B", "B", "B", "B", "B", "B", "B", "B", "K", "K", "K", "K", "K", "K", "K", "K", "K", "K", "K", "K", "K", "K", "K", "K", "K", "K", "K", "K", "K", "K", "K", "K"], "positions_angstrom": [[-14.457, -17.7, 5.5], [-13.447, -14.804, 5.5], [-12.437, -11.908, 5.5], [-10.416, -6.115, 5.5], [-11.426, -9.011, 5.5], [-5.759, -6.115, 5.5], [-4.749, -3.219, 5.5], [-19.114, -17.7, 5.5], [-3.739, -0.322, 5.5], [-15.844, -15.592, 5.688], [-14.833, -12.695, 5.688], [-13.823, -9.799, 5.688], [-8.156, -6.903, 5.688], [-9.166, -9.799, 5.688], [-7.146, -4.006, 5.688], [-6.136, -1.11, 5.688], [-16.854, -18.488, 5.688], [-1.479, -1.11, 5.688], [-18.197, -16.395, 5.85], [-13.54, -16.395, 5.85], [-12.53, -13.499, 5.85], [-10.509, -7.706, 5.85], [-11.52, -10.602, 5.85], [-9.499, -4.81, 5.85], [-4.842, -4.81, 5.85], [-2.822, 0.983, 5.85], [-3.832, -1.913, 5.85], [-17.228, -16.733, 7.472], [-16.217, -13.837, 7.472], [-11.561, -13.837, 7.472], [-9.54, -8.044, 7.472], [-10.55, -10.94, 7.472], [-8.53, -5.148, 7.472], [-7.519, -2.251, 7.472], [-1.852, 0.645, 7.472], [-2.863, -2.251, 7.472], [-14.956, -17.524, 7.854], [-13.946, -14.628, 7.854], [-12.936, -11.732, 7.854], [-7.269, -8.835, 7.854], [-11.925, -8.835, 7.854], [-6.258, -5.939, 7.854], [-5.248, -3.043, 7.854], [-19.613, -17.524, 7.854], [-4.238, -0.146, 7.854], [-16.298, -15.432, 8.158], [-15.288, -12.535, 8.158], [-10.631, -12.535, 8.158], [-8.611, -6.743, 8.158], [-9.621, -9.639, 8.158], [-7.6, -3.846, 8.158], [-6.59, -0.95, 8.158], [-17.309, -18.328, 8.158], [-1.933, -0.95, 8.158], [-15.286, -15.784, 9.607], [-14.273, -12.891, 9.613], [-13.269, -9.994, 9.606], [-7.597, -7.098, 9.611], [-8.61, -9.992, 9.607], [-6.59, -4.202, 9.604], [-5.576, -1.303, 9.608], [-16.299, -18.684, 9.602], [-4.565, 1.59, 9.612], [-17.62, -16.595, 9.882], [-16.603, -13.698, 9.888], [-11.956, -13.699, 9.918], [-9.927, -7.905, 9.89], [-10.945, -10.802, 9.887], [-8.925, -5.01, 9.917], [-4.265, -5.011, 9.885], [-2.248, 0.782, 9.919], [-3.248, -2.113, 9.893], [-15.345, -17.39, 10.286], [-14.326, -14.5, 10.299], [-13.316, -11.603, 10.294], [-7.649, -8.708, 10.297], [-12.316, -8.701, 10.289], [-6.638, -5.812, 10.292], [-5.634, -2.909, 10.288], [-19.992, -17.398, 10.292], [-4.615, -0.02, 10.3], [-14.287, -17.762, 11.784], [-13.271, -14.864, 11.819], [-12.268, -11.972, 11.809], [-10.241, -6.175, 11.807], [-11.259, -9.071, 11.792], [-5.587, -6.182, 11.802], [-4.575, -3.281, 11.79], [-18.943, -17.767, 11.799], [-3.56, -0.384, 11.816], [-15.642, -15.67, 12.095], [-14.605, -12.774, 12.086], [-13.61, -9.866, 12.062], [-7.931, -6.979, 12.091], [-8.97, -9.876, 12.094], [-6.924, -4.082, 12.054], [-5.933, -1.191, 12.094], [-16.637, -18.558, 12.05], [-1.251, -1.188, 12.094], [-17.975, -16.469, 12.229], [-13.322, -16.478, 12.234], [-12.309, -13.575, 12.322], [-10.29, -7.787, 12.24], [-11.305, -10.673, 12.241], [-9.282, -4.885, 12.316], [-4.62, -4.885, 12.235], [-2.598, 0.908, 12.323], [-3.609, -1.997, 12.247], [-7.234, 1.929, 14.976], [-12.403, 0.02, 14.941], [-10.274, -6.739, 14.931], [-15.591, -8.603, 14.959], [-20.483, -9.902, 15.001], [-18.601, -17.289, 14.898], [-3.881, 1.9, 18.974], [-7.217, -1.016, 18.889], [-11.468, -3.16, 18.849], [-12.053, -8.382, 18.863], [-15.675, -10.99, 19.005], [-19.892, -13.049, 18.872], [-7.529, 1.952, 22.705], [-11.476, -0.461, 22.705], [-11.776, -5.771, 22.705], [-15.722, -8.185, 22.705], [-19.668, -10.598, 22.705], [-19.969, -15.908, 22.705], [-3.733, 1.711, 26.454], [-7.679, -0.703, 26.454], [-11.626, -3.116, 26.454], [-11.926, -8.426, 26.454], [-15.872, -10.84, 26.454], [-19.819, -13.254, 26.454]]}, "structure_relaxed_by_DFT": {"cell_angstrom": [[-3.646, 2.896, 0.0], [-16.386, -20.274, 0.0], [0.0, 0.0, 31.954]], "elements": ["B", "B", "B", "B", "B", "B", "B", "B", "B", "Mg", "Mg", "Mg", "Mg", "Mg", "Mg", "Mg", "Mg", "Mg", "B", "B", "B", "B", "B", "B", "B", "B", "B", "B", "B", "B", "B", "B", "B", "B", "B", "B", "Mg", "Mg", "Mg", "Mg", "Mg", "Mg", "Mg", "Mg", "Mg", "B", "B", "B", "B", "B", "B", "B", "B", "B", "B", "B", "B", "B", "B", "B", "B", "B", "B", "Mg", "Mg", "Mg", "Mg", "Mg", "Mg", "Mg", "Mg", "Mg", "B", "B", "B", "B", "B", "B", "B", "B", "B", "B", "B", "B", "B", "B", "B", "B", "B", "B", "Mg", "Mg", "Mg", "Mg", "Mg", "Mg", "Mg", "Mg", "Mg", "B", "B", "B", "B", "B", "B", "B", "B", "B", "K", "K", "K", "K", "K", "K", "K", "K", "K", "K", "K", "K", "K", "K", "K", "K", "K", "K", "K", "K", "K", "K", "K", "K"], "positions_angstrom": [[-14.457, -17.7, 5.5], [-13.447, -14.804, 5.5], [-12.437, -11.908, 5.5], [-10.416, -6.115, 5.5], [-11.426, -9.011, 5.5], [-5.759, -6.115, 5.5], [-4.749, -3.219, 5.5], [-19.114, -17.7, 5.5], [-3.739, -0.322, 5.5], [-15.844, -15.592, 5.688], [-14.833, -12.695, 5.688], [-13.823, -9.799, 5.688], [-8.156, -6.903, 5.688], [-9.166, -9.799, 5.688], [-7.146, -4.006, 5.688], [-6.136, -1.11, 5.688], [-16.854, -18.488, 5.688], [-1.479, -1.11, 5.688], [-18.197, -16.395, 5.85], [-13.54, -16.395, 5.85], [-12.53, -13.499, 5.85], [-10.509, -7.706, 5.85], [-11.52, -10.602, 5.85], [-9.499, -4.81, 5.85], [-4.842, -4.81, 5.85], [-2.822, 0.983, 5.85], [-3.832, -1.913, 5.85], [-17.228, -16.733, 7.472], [-16.217, -13.837, 7.472], [-11.561, -13.837, 7.472], [-9.54, -8.044, 7.472], [-10.55, -10.94, 7.472], [-8.53, -5.148, 7.472], [-7.519, -2.251, 7.472], [-1.852, 0.645, 7.472], [-2.863, -2.251, 7.472], [-14.956, -17.524, 7.854], [-13.946, -14.628, 7.854], [-12.936, -11.732, 7.854], [-7.269, -8.835, 7.854], [-11.925, -8.835, 7.854], [-6.258, -5.939, 7.854], [-5.248, -3.043, 7.854], [-19.613, -17.524, 7.854], [-4.238, -0.146, 7.854], [-16.298, -15.432, 8.158], [-15.288, -12.535, 8.158], [-10.631, -12.535, 8.158], [-8.611, -6.743, 8.158], [-9.621, -9.639, 8.158], [-7.6, -3.846, 8.158], [-6.59, -0.95, 8.158], [-17.309, -18.328, 8.158], [-1.933, -0.95, 8.158], [-15.282, -15.783, 9.629], [-14.266, -12.891, 9.64], [-13.268, -9.991, 9.628], [-7.588, -7.098, 9.639], [-8.605, -9.99, 9.629], [-6.589, -4.198, 9.626], [-5.574, -1.301, 9.63], [-16.298, -18.68, 9.626], [-4.557, 1.591, 9.64], [-17.63, -16.592, 9.892], [-16.611, -13.694, 9.904], [-11.969, -13.694, 9.948], [-9.933, -7.9, 9.905], [-10.954, -10.799, 9.895], [-8.937, -5.006, 9.946], [-4.276, -5.006, 9.894], [-2.26, 0.787, 9.947], [-3.256, -2.108, 9.907], [-15.362, -17.382, 10.28], [-14.333, -14.495, 10.297], [-13.325, -11.589, 10.297], [-7.655, -8.702, 10.295], [-12.332, -8.692, 10.282], [-6.646, -5.797, 10.295], [-5.654, -2.9, 10.281], [-20.001, -17.382, 10.295], [-4.625, -0.013, 10.297], [-14.34, -17.736, 11.841], [-13.316, -14.84, 11.876], [-12.308, -11.953, 11.863], [-10.285, -6.151, 11.868], [-11.31, -9.046, 11.845], [-5.628, -6.161, 11.858], [-4.63, -3.254, 11.845], [-18.984, -17.746, 11.856], [-3.607, -0.358, 11.876], [-15.694, -15.645, 12.102], [-14.65, -12.741, 12.136], [-13.667, -9.858, 12.096], [-7.974, -6.946, 12.143], [-9.017, -9.85, 12.097], [-6.985, -4.068, 12.092], [-5.985, -1.163, 12.1], [-16.695, -18.547, 12.09], [-1.298, -1.154, 12.145], [-18.053, -16.437, 12.222], [-13.399, -16.448, 12.24], [-12.368, -13.549, 12.363], [-10.365, -7.758, 12.242], [-11.38, -10.643, 12.229], [-9.336, -4.86, 12.355], [-4.699, -4.851, 12.228], [-2.658, 0.934, 12.358], [-3.688, -1.966, 12.247], [-7.319, 1.968, 15.002], [-12.541, 0.053, 14.963], [-10.342, -6.701, 14.972], [-15.623, -8.57, 14.989], [-20.58, -9.63, 14.98], [-18.642, -17.276, 14.955], [-3.961, 1.943, 18.93], [-7.31, -0.99, 18.823], [-11.48, -3.198, 18.875], [-12.024, -8.326, 18.835], [-15.68, -10.958, 18.976], [-19.835, -13.159, 18.773], [-7.526, 1.95, 22.718], [-11.472, -0.463, 22.718], [-11.772, -5.773, 22.718], [-15.718, -8.187, 22.718], [-19.665, -10.6, 22.718], [-19.965, -15.91, 22.718], [-3.729, 1.709, 26.467], [-7.676, -0.705, 26.467], [-11.622, -3.118, 26.467], [-11.922, -8.428, 26.467], [-15.868, -10.842, 26.467], [-19.815, -13.255, 26.467]]}, "work_of_adhesion_is_capped": "The calculated work to part is larger than the metal's own work of cohesion, so the work of adhesion is the latter. The work to part is the interface's, and a margin of under about 0.1 J/m² doesn't settle which would break first.", "notes_on_the_results": {"warnings": ["The first layer's atoms have moved sideways against one another by 1.3 Å in rms, so that layer has turned or rearranged under the rest of the film, and the results are for that structure. In PET-MAD this placing takes 0.80 J/m² to part, against a median of 0.80 for all 16."]}, "run_times": ["search of a film's placings with PET-MAD (132 atoms): 121 s on 16 vCPUs (AMD EPYC).", "r²SCAN+rVV10 relaxation of a slab, 5 runs (24 to 132 atoms): 24 to 211 s each on 16 vCPUs (AMD EPYC, Intel Xeon)."]}